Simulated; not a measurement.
{"formula": "YRhNpO6", "space_group": "P-31c", "property": "relaxed structure and formation energy", "method": {"name": "r²SCAN+U (U = 1 eV on Np)", "program": "dft", "known_error": "On 18 oxides and halides of Np and Pu in our tests, each left out of the fit of its elements' energies, it missed measured formation enthalpies by 0.04 eV per atom on average, but, partly against estimated enthalpies, it put some halides 0.05 to 0.27 too low."}, "notes": ["A learned potential took the relaxation's first steps, and DFT finished it. No distortion of lower symmetry was looked for, except any that an order of spins or orbitals brings, so the crystal may be unstable against one.", "The values with spin–orbit coupling rest on a further run, with no atom moved and the spins started along c. All the others leave it out.", "The hull is built from a list of measured and predicted phases of these elements, in the same method. Most of those were relaxed by a learned potential and then loosely by DFT, which in a few left the potential's cell as it was.", "The energies of the metals with a U, and of O₂, F₂ and Cl₂, each have a shift that is fitted to measured formation enthalpies.", "The formation energy is relative to hcp Y (ferromagnetic in r²SCAN, unlike the real metal; the moments lower that metal by about 40 meV per Y atom), fcc Rh, Np's fitted energy and O₂'s fitted energy.", "Our list of phases has no other structure of this formula, so none was compared.", "The moments on neptunium are the spins alone, without the orbital moment, which opposes the spin and is usually as large or larger. The real moments on neptunium, and their order, may be quite different, or they may vanish.", "Neptunium has no stable isotope, so this crystal is radioactive.", "The formation energy isn't corrected for spin–orbit coupling.", "In our tests on NpO₂ and PuO₂, the gap in r²SCAN+U was 0.9 to 1.4 eV too narrow (against the measured gaps in McCleskey et al., J. Appl. Phys. 113, 013515, 2013).", "r²SCAN+U can choose the wrong magnetic order, or give one to a crystal that really has none."], "caution": "Some of these results are doubtful; see the notes after them.", "structure": {"cell": {"a": 5.226, "c": 10.115}, "sites": [["Y", "2b", 0, 0, 0], ["Rh", "2c", "1/3", "2/3", 0.25], ["Np", "2d", "2/3", "1/3", 0.25], ["O", "12i", 0.0079, 0.3505, 0.1366]], "relaxed_in": "r²SCAN+U (U = 1 eV on Np)", "before_relaxation": {"source": "a calculated one from the Alexandria database", "space_group": "P-31c", "cell": {"a": 5.265, "c": 10.249}, "sites": [["Y", "2b", 0, 0, 0], ["Rh", "2c", "1/3", "2/3", 0.25], ["Np", "2d", "2/3", "1/3", 0.25], ["O", "12i", 0.006, 0.3494, 0.1366]]}}, "values": {"formation_energy_eV_per_atom": -2.717, "energy_above_hull_meV_per_atom": 51, "band_gap_eV": 1.69, "gap_is_direct": false, "least_direct_gap_eV": 1.8, "density_g_per_cm3": 7.29, "volume_Å3_per_atom": 13.29, "magnetic_order": "antiferromagnetic", "kind_of_order_is_decided_in_this_method": false, "net_moment_μB_per_formula_unit": 0.0, "band_gap_with_spin_orbit_eV": 1.6, "dimensions_of_bonding": 3, "is_polar": false, "nearest_neighbours_Å": {"Rh–O": 2.03, "Np–O": 2.08, "Y–O": 2.28}, "neighbours": {"Y": "6 O at 2.28 Å [YO₆ octahedron]", "Rh": "6 O at 2.03 Å [RhO₆ octahedron]", "Np": "6 O at 2.08 Å [NpO₆ octahedron, angles 84 to 93°]", "O": "1 Rh at 2.03 Å, 1 Np at 2.08 Å and 1 Y at 2.28 Å"}, "shortest_distances_of_other_pairs_Å": {"Rh–Np": 3.02, "Y–Rh": 3.94, "Y–Np": 3.94}, "lowest_mixture_of_other_formulas": [{"formula": "YNpO4", "space_group": "R-3m", "share_of_atoms": 0.667, "formation_energy_eV_per_atom": -3.625, "structure_is_from": "Alexandria"}, {"formula": "RhO2", "space_group": "P4_2/mnm", "share_of_atoms": 0.333, "formation_energy_eV_per_atom": -1.055, "structure_is_from": "the Materials Project"}], "energy_above_that_mixture_meV_per_atom": 51}, "notes_on_the_results": {"notes": ["The lowest orders that were compared lie within 1 meV per magnetic atom of each other, so in this method the crystal would order only below about 10 K, if at all, unless other pairs of spins couple more strongly.", "Through its 6 O, Y shares corners with 6 Rh and 6 Np. Through its 6 O, Rh shares edges with 3 Np, and corners with 6 Y. Through its 6 O, Np shares edges with 3 Rh, and corners with 6 Y.", "The magnetic order is undecided, since the lowest states are too close to rank with confidence.", "Occupations of the f shells' natural orbitals, out of 1 for each spin, with U = 1 eV on Np: Np, majority 1.00, 0.40 × 2, 0.35, 0.13, 0.12 × 2 and minority 0.27 × 2, 0.25, 0.12 × 3, 0.01. These 5f orbitals are found without spin–orbit coupling, which would mix them, so the real states are combinations of them.", "The electrons with a U may settle in several states, and this is the lowest that a search found in this cell.", "The band gap is indirect, from Γ to M. The least direct gap lies at Γ."]}, "run_times": {"relaxation_and_ground_state": ["The learned potential PET-OMat, first guess at the structure, which DFT may not use (18 atoms): 8 s on 4 vCPUs (AMD EPYC).", "r²SCAN+U single point, 9 runs (18 atoms): from 9 s (48 k-points, light settings) to 73 s (96 k-points, spin-polarised, light settings) on 4 vCPUs (Intel Xeon), summing to 6.2 min.", "r²SCAN+U single point, 7 runs (spin-polarised): from 21 s to 61 s (both of those: 18 atoms, 196 k-points) on 16 vCPUs (Intel Xeon), summing to 4.8 min.", "r²SCAN+U search for the lowest filling of the orbitals, 2 runs (18 atoms, 12 k-points, spin-polarised, light settings): 51 s to 3.9 min each on 4 vCPUs (Intel Xeon).", "r²SCAN+U relaxation (18 atoms, 48 k-points, spin-polarised, 5 steps): 48 s on 16 vCPUs (Intel Xeon).", "r²SCAN+U single point with band energies, 2 runs (18 atoms, 196 k-points, spin-polarised): 63 s (bands at 36 k-points) and 90 s (bands at 42 k-points) on 16 vCPUs (Intel Xeon).", "r²SCAN+U single point with band energies (18 atoms, 32 k-points, bands at 9 k-points, spin-polarised): 95 s on 4 vCPUs (Intel Xeon).", "r²SCAN+U+SOC single point with band energies (18 atoms, 32 k-points, bands at 9 k-points): 2.2 min on 16 vCPUs (Intel Xeon).", "Together these used 3.6 vCPU-hours."]}}